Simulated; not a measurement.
{"formula": "FrScPo2", "space_group": "P6_3/mmc", "property": "refractive index and optical absorption", "method": {"name": "r²SCAN+rVV10 by independent particles, moved to HSE06's gap, without excitons, local fields, phonons or spin–orbit coupling", "program": "dft", "known_error": "In our test on PbTe, whose gap spin–orbit coupling nearly closes, this method falsely made it a solar cell of 28% efficiency."}, "notes": ["If p, d or f levels of Po form a band edge, spin–orbit coupling mixes them, which can brighten a weak or forbidden transition, though not one that parity forbids.", "The onsets share the error of HSE06's gap. We have no test against measurement on compounds of Po or At, and in our tests on 56 of Tl, Pb or Bi, HSE06 without spin–orbit coupling missed the measured gap by 0.5 eV on average, and was usually too wide.", "The remaining notes are on the crystal's structure and ground state.", "Nearly all the compounds of Fr and Po from which the hull is built are copies of like elements' compounds, so a missing competing phase is likelier than usual.", "The ground state's two gaps alone don't show whether spin–orbit coupling has inverted the bands.", "Without spin–orbit coupling, the gap in r²SCAN+rVV10 of a compound of Pb, Bi or Po can be far wider than the real one, as it is in PbTe and Bi₂Te₃.", "With spin–orbit coupling a gap in r²SCAN+rVV10 is usually too narrow, unless the bands are inverted, so it needn't be nearer the real one than the gap without."], "caution": "Some of these results are doubtful; see the notes after them.", "values": {"refractive_index_at_long_wavelengths": 2.91, "electronic_permittivity": 8.46, "refractive_index_at_589_nm": 3.55, "refractive_index_at_589_nm_by_polarisation": {"across c": 3.66, "along c": 3.32}, "birefringence_at_long_wavelengths": 0.181, "birefringence_at_589_nm": 0.343, "abbe_number": null, "onset_of_direct_absorption_at_1_per_μm_eV": 1.74, "onset_above_band_gap_eV": 0.41, "onset_of_direct_absorption_at_10_per_μm_eV": 1.82, "direct_absorption_at_589_nm_per_μm": 19, "efficiency_of_an_ideal_solar_cell_0.5_μm_thick_by_direct_absorption_percent": 20.7}, "structure": {"cell": {"a": 4.432, "c": 18.246}, "sites": [["Fr", "2c", "1/3", "2/3", 0.25], ["Sc", "2a", 0, 0, 0], ["Po", "4f", "1/3", "2/3", 0.5905]], "relaxed_in": "r²SCAN+rVV10", "starting_structure": "a guess, made by putting other elements into another crystal's structure, with its cell estimated from like compounds, by learned potentials and a fit to DFT's volumes"}, "ground_state": {"method": "r²SCAN+rVV10", "program": "dft", "energy_above_hull_meV_per_atom": 0, "magnetic_order": "none"}, "notes_on_the_results": {"notes": ["Spin–orbit coupling takes much of HSE06's gap, so this spectrum, which lacks it, may be far from the real one.", "Every transition is moved up by 0.29 eV, which makes the least direct gap 1.44 eV, as in HSE06. The band gap in HSE06 is 1.34 eV, and without phonons nothing is absorbed between the two.", "The transition across r²SCAN+rVV10's least direct gap, at Γ, is weak: its Kane energy 2|p|²/m is 0.23 eV, as a mean over polarisations (0.34 across c and 0.00 along c). That is summed over the 4 transitions within about 0.03 eV of the lowest. The first transition at that point whose mean Kane energy is 1 eV or more lies 0.33 eV higher.", "Direct absorption that is under 1 per μm, but can still matter in a thick piece, begins at the least direct gap of 1.44 eV.", "The polarisations' onsets lie close together: their spread, from where one reaches 1 per μm to where all do, is 0.02 eV.", "Up to 8 eV, the mean ε₂, smoothed by 0.1 eV, has peaks of 8.5 at 2.6 eV, 8.7 at 3.7 eV, 8.3 at 4.8 eV and 7.2 at 6.0 eV.", "Light of 589 nm lies above the direct gap, so the index there is the real part of a complex one, which we haven't tested and which can change fast with the wavelength. The mean index doesn't rise from 656 nm to 486, where it is 3.77 and 3.21, so it has no Abbe number.", "Sunlight (AM1.5G) offers 35.1 mA/cm² above the band gap of 1.34 eV, of which a film 500 nm thick on a mirror, with no reflection at its front, absorbs 21.9 by direct transitions. With only the radiative loss of a perfect absorber with that gap, a film's efficiency would be 20.7%.", "Spin–orbit coupling, which is left out, narrows the least direct gap by 0.89 eV, and may move the onsets by as much. A solar cell's efficiency could be far from this one.", "Spin–orbit coupling may invert these bands, which would make this spectrum's edge false."]}, "run_times": {"this_property": ["HSE06 single point (8 atoms, 72 k-points): 26 s on 16 vCPUs (Intel Xeon).", "r²SCAN+rVV10 single point with independent-particle optics, 2 runs (8 atoms, 128 k-points): 52 s (1 k-point for the optics, 25 empty bands) and 14 min (63 empty bands, k·p interpolation between the k-points) on 4 vCPUs (Intel Xeon).", "Together these used 66 vCPU-minutes."]}}